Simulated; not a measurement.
{"formula": "C10H10BrNO3S", "space_group": "P-1", "property": "electric field gradients and quadrupole couplings", "method": {"name": "r²SCAN+rVV10", "program": "dft", "known_error": "In our tests on 74 crystals, 83 quadrupole couplings of various elements lay typically 10% from the measured ones, and within 25% four times in five, though small ones can be far off."}, "notes": ["The gradients are for atoms at rest. Vzz is the tensor's principal value of largest size. A coupling is the size of eQVzz/h, for the isotope's tabulated quadrupole moment Q (Stone, IAEA, INDC(NDS)-0833, 2021). A site's number counts its element's sites in the structure's order.", "Our tests had no ²H, and no ¹⁴N in a molecule. Where water or a CH₃, NH₃ or NH₄ group turns, a measured coupling is an average, and can be far smaller.", "The remaining notes are on the crystal's structure and ground state.", "In a crystal of molecules, the gap in r²SCAN+rVV10 was typically 35 to 45% narrower than by G₀W₀ in our tests."], "caution": "Some of these results are doubtful; see the notes after them.", "values": {"sites": {"C1": {"Vzz_1e21_V_per_m2": 0.86, "asymmetry": 0.22}, "C2": {"Vzz_1e21_V_per_m2": -3.24, "asymmetry": 0.85}, "C3": {"Vzz_1e21_V_per_m2": 3.35, "asymmetry": 0.24}, "C4": {"Vzz_1e21_V_per_m2": 3.2, "asymmetry": 0.26}, "C5": {"Vzz_1e21_V_per_m2": 2.55, "asymmetry": 0.44}, "C6": {"Vzz_1e21_V_per_m2": 1.29, "asymmetry": 0.45}, "C7": {"Vzz_1e21_V_per_m2": -2.96, "asymmetry": 0.36}, "C8": {"Vzz_1e21_V_per_m2": 4.32, "asymmetry": 0.2}, "C9": {"Vzz_1e21_V_per_m2": 4.04, "asymmetry": 0.19}, "C10": {"Vzz_1e21_V_per_m2": 1.96, "asymmetry": 0.39}, "H1": {"Vzz_1e21_V_per_m2": 2.78, "asymmetry": 0.03, "isotope": "2H", "quadrupole_coupling_size_MHz": 0.192, "highest_NQR_line_MHz": 0.146}, "H2": {"Vzz_1e21_V_per_m2": 2.81, "asymmetry": 0.02, "isotope": "2H", "quadrupole_coupling_size_MHz": 0.194, "highest_NQR_line_MHz": 0.147}, "H3": {"Vzz_1e21_V_per_m2": 2.82, "asymmetry": 0.03, "isotope": "2H", "quadrupole_coupling_size_MHz": 0.195, "highest_NQR_line_MHz": 0.147}, "H4": {"Vzz_1e21_V_per_m2": 2.77, "asymmetry": 0.06, "isotope": "2H", "quadrupole_coupling_size_MHz": 0.191, "highest_NQR_line_MHz": 0.146}, "H5": {"Vzz_1e21_V_per_m2": 2.76, "asymmetry": 0.04, "isotope": "2H", "quadrupole_coupling_size_MHz": 0.191, "highest_NQR_line_MHz": 0.145}, "H6": {"Vzz_1e21_V_per_m2": 2.64, "asymmetry": 0.04, "isotope": "2H", "quadrupole_coupling_size_MHz": 0.183, "highest_NQR_line_MHz": 0.138}, "H7": {"Vzz_1e21_V_per_m2": 2.76, "asymmetry": 0.09, "isotope": "2H", "quadrupole_coupling_size_MHz": 0.191, "highest_NQR_line_MHz": 0.147}, "H8": {"Vzz_1e21_V_per_m2": 2.66, "asymmetry": 0.07, "isotope": "2H", "quadrupole_coupling_size_MHz": 0.184, "highest_NQR_line_MHz": 0.141}, "H9": {"Vzz_1e21_V_per_m2": 2.74, "asymmetry": 0.08, "isotope": "2H", "quadrupole_coupling_size_MHz": 0.19, "highest_NQR_line_MHz": 0.146}, "H10": {"Vzz_1e21_V_per_m2": 2.68, "asymmetry": 0.05, "isotope": "2H", "quadrupole_coupling_size_MHz": 0.186, "highest_NQR_line_MHz": 0.142}, "O1": {"Vzz_1e21_V_per_m2": -17.3, "asymmetry": 0.2, "isotope": "17O", "quadrupole_coupling_size_MHz": 10.7, "highest_NQR_line_MHz": 3.19}, "O2": {"Vzz_1e21_V_per_m2": 11.2, "asymmetry": 0.12, "isotope": "17O", "quadrupole_coupling_size_MHz": 6.95, "highest_NQR_line_MHz": 2.08}, "O3": {"Vzz_1e21_V_per_m2": 12.1, "asymmetry": 0.14, "isotope": "17O", "quadrupole_coupling_size_MHz": 7.49, "highest_NQR_line_MHz": 2.24}, "N": {"Vzz_1e21_V_per_m2": -10.7, "asymmetry": 0.14, "isotope": "14N", "quadrupole_coupling_size_MHz": 5.29, "highest_NQR_line_MHz": 4.15}, "S": {"Vzz_1e21_V_per_m2": 5.16, "asymmetry": 0.11, "isotope": "33S", "quadrupole_coupling_size_MHz": 8.67, "highest_NQR_line_MHz": 4.34}, "Br": {"Vzz_1e21_V_per_m2": 73.8, "asymmetry": 0.1, "Vzz_axis": "towards a neighbouring C", "isotope": "79Br", "quadrupole_coupling_size_MHz": 551, "highest_NQR_line_MHz": 276}}}, "structure": {"cell": {"a": 7.549, "b": 7.875, "c": 10.408, "alpha": 85.9, "beta": 76.13, "gamma": 64.1}, "sites": [["C", "2i", 0.139, 0.0838, 0.2106], ["C", "2i", 0.192, 0.3206, 0.6779], ["C", "2i", 0.2017, 0.1583, 0.6252], ["C", "2i", 0.2268, 0.454, 0.597], ["C", "2i", 0.2522, 0.1276, 0.4894], ["C", "2i", 0.2766, 0.4252, 0.4592], ["C", "2i", 0.2947, 0.2575, 0.4039], ["C", "2i", 0.3051, 0.5759, 0.3788], ["C", "2i", 0.3515, 0.0534, 0.2103], ["C", "2i", 0.3583, 0.5498, 0.2292], ["H", "2i", 0.0457, 0.0989, 0.3109], ["H", "2i", 0.0644, 0.21, 0.1578], ["H", "2i", 0.1457, 0.9635, 0.1602], ["H", "2i", 0.1753, 0.0531, 0.6893], ["H", "2i", 0.2186, 0.5816, 0.6365], ["H", "2i", 0.2205, 0.6013, 0.192], ["H", "2i", 0.2619, -0.001, 0.4515], ["H", "2i", 0.4275, 0.9292, 0.2648], ["H", "2i", 0.4427, 0.0311, 0.1094], ["H", "2i", 0.4472, 0.6253, 0.1826], ["O", "2i", 0.2828, 0.7226, 0.4269], ["O", "2i", 0.3105, 0.7557, 0.7812], ["O", "2i", 0.4886, 0.7177, 0.9599], ["N", "2i", 0.3517, 0.2203, 0.267], ["S", "2i", 0.4972, 0.6893, 0.8234], ["Br", "2i", 0.1334, 0.3539, 0.8652]], "relaxed_in": "r²SCAN+rVV10", "starting_structure": "a measured one from the Crystallography Open Database"}, "ground_state": {"method": "r²SCAN+rVV10", "program": "dft", "energy_above_hull_meV_per_atom": 287, "magnetic_order": "none"}, "notes_on_the_results": {"notes": ["By Löwdin's projections, Br's p orbital along the axis of Vzz holds 1.20 electrons, and the two across it 1.94 each on average. These counts move charge from anions to cations, so they compare only between sites with like neighbours, and to about 0.03 electron. In our tests such counts followed large changes of a gradient, but not always those of about 10%.", "Where the asymmetry is near 1, Vzz's sign and axis say little.", "The remaining notes are on the crystal's structure and ground state.", "Its volume ends 6% smaller than in the measured structure from which it began. The calculation leaves out thermal and zero-point expansion."]}, "run_times": {"this_property": ["r²SCAN+rVV10 single point with electric field gradients (52 atoms, 75 k-points): 21 s on 16 vCPUs (AMD EPYC).", "r²SCAN+rVV10 single point (52 atoms, 75 k-points): 39 s on 16 vCPUs (AMD EPYC).", "Together these used 16 vCPU-minutes."]}}